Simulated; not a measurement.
{"formula": "BaCaMnTe3", "space_group": "Cmcm", "property": "effective masses", "method": {"name": "r²SCAN+rVV10 without spin–orbit coupling or phonons, as the bare bands' conductivity masses, averaged over each edge's carriers at 300 K", "program": "The DFT code and BoltzTraP2 26.3.1", "known_error": "We have no test on magnets, whose masses depend strongly on the functional."}, "notes": ["A carrier's mass is the harmonic mean over directions.", "The distance to the next band is the least at one k-point, among the states within 0.1 eV of the edge.", "The masses are averaged over magnetic domains.", "Spin–orbit coupling on its heavy atoms can change the masses markedly.", "The moments are held in their order, which a real crystal may have lost at 300 K. Another order, even of nearly the same energy, can halve or double a heavy mass.", "The remaining notes are on the crystal's structure and ground state.", "Without a U, the gap in r²SCAN+rVV10 of a compound with moments on an open d shell can be several times too narrow.", "With spin–orbit coupling a gap in r²SCAN+rVV10 is usually too narrow, so it needn't be nearer the real one than the gap without.", "r²SCAN+rVV10 can choose the wrong magnetic order, or give one to a crystal that really has none."], "caution": "The crystal's structure or ground state is in some doubt; see the notes after the results.", "structure": {"cell": {"a": 4.559, "b": 15.016, "c": 11.677}, "sites": [["Ba", "4c", 0, 0.2487, 0.25], ["Ca", "4a", 0, 0, 0], ["Mn", "4c", 0, 0.532, 0.25], ["Te", "4c", 0, 0.9273, 0.25], ["Te", "8f", 0, 0.3604, 0.565]], "relaxed_in": "r²SCAN+rVV10", "starting_structure": "a calculated one from the Open Quantum Materials Database"}, "values": {"electron_mass_mₑ": 0.54, "electron_masses_by_direction_mₑ": {"along a": 0.38, "along b": 0.65, "along c": 0.72}, "electron_density_of_states_mass_mₑ": 0.54, "effective_density_of_conduction_states_at_300_K_per_cm3": 1e+19, "distance_to_the_next_conduction_band_of_its_spin_eV": 0.35, "hole_mass_mₑ": 1.8, "hole_masses_by_direction_mₑ": {"along b": 1.1, "along c": 2.5, "along a": 2.7}, "hole_density_of_states_mass_mₑ": 3.2, "effective_density_of_valence_states_at_300_K_per_cm3": 1.5e+20, "distance_to_the_next_valence_band_of_its_spin_eV": 0.0}, "ground_state": {"method": "r²SCAN+rVV10", "program": "dft", "energy_above_hull_meV_per_atom": 10, "magnetic_order": "antiferromagnetic"}, "notes_on_the_results": {"notes": ["The magnetic cell is twice as large as the crystal's primitive cell. That folds the bands, so the next band can be the same one, brought from another wavevector.", "The remaining notes are on the crystal's structure and ground state.", "The ground state's band edges weren't searched for again with spin–orbit coupling, so its gap with that may be too wide."]}, "run_times": {"this_property": ["r²SCAN+rVV10 single point with band energies, 6 runs (24 atoms, 48 k-points, spin-polarised): from 50 s (bands at 26 k-points) to 4.5 min (bands at 320 k-points) on 16 vCPUs (AMD EPYC), summing to 19 min.", "BoltzTraP2, band interpolation and Boltzmann transport (24 atoms, 16 bands, 681 irreducible k-points): 13 s on 4 vCPUs (AMD EPYC).", "Together these used 5.0 vCPU-hours."]}}